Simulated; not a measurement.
{"formula": "Cs2Mn3Cl8", "space_group": "C2/m", "property": "refractive index and optical absorption", "method": {"name": "r²SCAN+U+rVV10 by independent particles, moved to HSE06's gap, without excitons, local fields, phonons or spin–orbit coupling", "program": "dft", "known_error": "We have no test on magnets, and in our tests on 54 other crystals with direct gaps over 1.2 eV, it missed the refractive index measured below the gap by 3% on average."}, "notes": ["In a magnet one shift for all transitions is crude, and those within an ion's own shell, which colour many such crystals, are missing.", "The onsets share the error of HSE06's gap. We have no test on such salts of divalent manganese, and in our tests on ten ionic halides without moments, to which it gave 4 to 6 eV, HSE06 was 1.1 to 2.6 eV narrower than the measured band gap.", "The remaining notes are on the crystal's structure and ground state.", "In our tests on five chlorides and bromides, the gap in r²SCAN with a U was up to 1.5 eV too narrow.", "r²SCAN+U+rVV10 can choose the wrong magnetic order, or give one to a crystal that really has none."], "structure": {"cell": {"a": 16.378, "b": 7.595, "c": 6.577, "beta": 106.64}, "sites": [["Cs", "4i", 0.2617, 0, 0.8284], ["Mn", "2a", 0, 0, 0], ["Mn", "4h", 0, 0.2601, 0.5], ["Cl", "4i", 0.0898, 0, 0.3937], ["Cl", "4i", 0.4009, 0, 0.5446], ["Cl", "8j", 0.0861, 0.2323, 0.8829]], "relaxed_in": "r²SCAN+U+rVV10 (U = 1.7 eV on Mn)", "starting_structure": "a calculated one from the Alexandria database"}, "values": {"refractive_index_at_long_wavelengths": 1.68, "electronic_permittivity": 2.83, "refractive_index_at_589_nm": 1.71, "birefringence_at_long_wavelengths": 0.007, "birefringence_at_589_nm": 0.008, "abbe_number": 42, "onset_of_direct_absorption_at_1_per_μm_eV": 5.51, "onset_above_band_gap_eV": 0.65, "onset_of_direct_absorption_at_10_per_μm_eV": 6.46, "direct_absorption_at_589_nm_per_μm": 0, "efficiency_of_an_ideal_solar_cell_0.5_μm_thick_by_direct_absorption_percent": 0.0}, "ground_state": {"method": "r²SCAN+U+rVV10", "program": "dft", "energy_above_hull_meV_per_atom": 65, "magnetic_order": "antiferromagnetic"}, "notes_on_the_results": {"notes": ["Every transition is moved up by 0.80 eV, which makes the least direct gap 4.96 eV, as in HSE06. The band gap in HSE06 is 4.86 eV, and without phonons nothing is absorbed between the two.", "The transition across r²SCAN+U+rVV10's least direct gap is forbidden or nearly so: its Kane energy 2|p|²/m is under 0.01 eV. The first transition at that point whose mean Kane energy is 1 eV or more lies 1.10 eV higher.", "Direct absorption that is under 1 per μm, but can still matter in a thick piece, begins at the least direct gap of 4.96 eV.", "Some polarisation reaches 1 per μm at 5.20 eV, and at 5.89 eV all of them do, a spread of 0.69 eV. The first polarisation lies along b and the last at 31° from c, 88° apart. In between, the strongest absorption falls back to 0.90 per μm, at 5.30 eV.", "Up to 12 eV, the mean ε₂, smoothed by 0.1 eV, has peaks of 3.2 at 9.4 eV and 3.1 at 10.3 eV."]}, "run_times": {"this_property": ["HSE06 single point with band energies (26 atoms, 8 k-points, bands at 4 k-points, spin-polarised): 56 s on 32 vCPUs (Intel Xeon).", "r²SCAN+U+rVV10 single point with independent-particle optics (26 atoms, 64 k-points, 286 bands, k·p interpolation between the k-points, spin-polarised): 3.9 min on 16 vCPUs (AMD EPYC).", "r²SCAN+U+rVV10 single point with independent-particle optics (26 atoms, 64 k-points, 1 k-point for the optics, 96 empty bands, spin-polarised): 2.0 min on 16 vCPUs (AMD EPYC).", "Together these used 2.1 vCPU-hours."]}}